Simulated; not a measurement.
{"formula": "LiVCoAl", "space_group": "F-43m", "property": "band gap", "method": {"name": "HSE06, without phonons or spin–orbit coupling, but for the values that name the coupling", "program": "dft", "known_error": "In our tests on eight compounds of Cr, Fe, Co or Ni without moments, HSE06's gap was always wider than the measured one, by 0.5 to 2.3 eV, about as much as it lay above plain r²SCAN's."}, "notes": ["The remaining notes are on the crystal's structure and ground state.", "r²SCAN puts the magnetic metals Cr, Fe and Co too low in energy beside many of their compounds, so one that has been made can seem unstable, most of all where that element is among its competing phases."], "structure": {"cell": {"a": 5.724}, "sites": [["Li", "4a", 0, 0, 0], ["V", "4c", 0.25, 0.25, 0.25], ["Co", "4b", 0.5, 0.5, 0.5], ["Al", "4d", 0.75, 0.75, 0.75]], "relaxed_in": "r²SCAN", "starting_structure": "a calculated one from the Alexandria database"}, "values": {"band_gap_eV": 0.96, "gap_type": "indirect", "valence_top_at": "W", "conduction_bottom_at": "X", "least_direct_gap_eV": 1.28, "least_direct_gap_at": "W", "band_gap_with_spin_orbit_eV": 0.96}, "ground_state": {"method": "r²SCAN", "program": "dft", "energy_above_hull_meV_per_atom": 84, "band_gap_eV": 0.46, "magnetic_order": "none"}, "notes_on_the_results": {"notes": ["Spin–orbit coupling doesn't change the gap in r²SCAN on this structure, and so is taken not to change HSE06's."]}, "run_times": {"this_property": ["HSE06 single point with band energies (4 atoms, 7×7×7 k-mesh, bands at 4 k-points): 14 s on 16 vCPUs (Intel Xeon).", "r²SCAN+SOC single point with band energies (4 atoms, 7×7×7 k-mesh, with a search for the band edges over many further k-points): 10 s on 4 vCPUs (Intel Xeon).", "Together these used 4.4 vCPU-minutes.", "Of these, the runs added for a study of the band edges with spin–orbit coupling (methods run: r²SCAN+SOC) used 40 vCPU-seconds.", "A calculation may also rest on runs that weren't added for it."]}}